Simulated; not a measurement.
{"material": "amorphous Ti₄₈La₃₅Nb₁₇ oxide", "family": "optical oxide films and glasses", "design": {"base": "Ti", "second": "La", "second_percent": 35, "third": "Nb", "third_percent": 17, "fourth": null, "fourth_percent": 0}, "nominal_atomic_percent": {"La": 12.03, "Nb": 5.84, "O": 65.64, "Ti": 16.49}, "method": "One cell of this glass, which learned potentials quenched from the melt and DFT then relaxed. One cell's values scatter about the glass's. Springs kept the hot anions from pairing. So fast a quench leaves more disorder than a real glass has, and the composition may really crystallise or unmix. VASP then calculated the cells in r²SCAN+rVV10 at one k-point, without spin. A cell counts as relaxed if no force is over 0.15 eV/Å. A learned potential proposes how the ions follow a strain or a field, and directions in which it slides are pinned. That can leave one cell's modulus a fifth too high. The moduli are Voigt's averages, an upper bound. Neighbours are counted within 1.32 times the cation's usual distance to its three nearest anions, and their means are over the cations. The mean bond length averages each kind of bond's median. The formation energy is from the elements' crystals and molecules, whose runs had their own cutoff and k-meshes, with no correction. The electrons' responses are plain r²SCAN's. The spectrum is of independent electrons on a finer mesh, with the empty bands raised by HSE06's shift. Tauc's line is fitted where α is 30,000 to 200,000 per cm, and no gap is given where it ends well below the cells' lowest transitions. The index is at 633 nm, from ε∞ in a finite field, with that spectrum's dispersion.", "check_against_measurements": {"summary": "Against measurements on dense films and bulk glasses of oxides and oxynitrides, this method's mean error, and its root-mean-square error in a change, were: density 1% low and 5% (45 cases); Young's modulus 18% low and 21% (29 cases); index 1% high and 3% (34 cases); dielectric constant κ 3% low and 37% (76 cases); Tauc gap 13% low and 23% (31 cases, and 1 with no value). Over amorphous materials of all sorts, they were 1% high and 2% for 50 bond lengths, and 1% high and 13% for 53 coordination numbers. No formation energy or thermal conductivity was compared.", "properties": {"density": {"bar": "met", "least_change_taken_as_resolved": "12%"}, "Young's modulus": {"bar": "missed, with an error in a change of 21% (23% among films), against a bar of 11% and 64% for predicting no change", "least_change_taken_as_resolved": "26%"}, "refractive index": {"bar": "missed, with an error in a change of 4.1% among films, against a bar of 3.5% and 19% for predicting no change", "least_change_taken_as_resolved": "7%"}, "dielectric constant κ": {"bar": "missed, with an error in a change of 37% (45% among films), against a bar of 15% and 90% for predicting no change", "least_change_taken_as_resolved": "57%"}, "Tauc gap": {"bar": "missed, with an error in a change of 23%, against a bar of 9% and 39% for predicting no change", "least_change_taken_as_resolved": "26%"}, "mean bond length": {"bar": "missed, with an error in a change of 2.7% among films, against a bar of 2% and 22% for predicting no change", "least_change_taken_as_resolved": "4%"}, "mean coordination number": {"bar": "missed, with an error in a change of 13% (15% among films), against a bar of 10% and 69% for predicting no change", "least_change_taken_as_resolved": "17%"}}}, "known_limit": "In the comparison with measurements, five of nine films with much La or Zr had a calculated κ of 1.6 to 1.8 times the measured one, though two of LaLuO₃ had a third too little. So a rise in κ that comes from adding either may not be real.", "atoms_in_the_cell": {"La": 12, "Nb": 6, "O": 67, "Ti": 17}, "density_g_per_cm3": 4.944, "youngs_modulus_gpa": 79.467, "mean_coordination": 6.086, "mean_bond_length_angstrom": 2.163, "formation_energy_ev_per_atom": -3.438, "static_dielectric_constant": 24.202, "refractive_index": 2.182, "tauc_gap_ev": 4.465, "bulk_modulus_gpa": 85.653, "shear_modulus_gpa": 29.534, "electronic_dielectric_constant": 4.549, "hse06_gap_between_levels_at_gamma_ev": 4.473, "failures": [], "structure_from_the_learned_potential": {"cubic_cell_side_angstrom": 11.151, "positions_angstrom": {"La": [[6.439, 4.931, 4.962], [9.211, 0.295, 3.948], [9.799, 4.6, 9.555], [9.91, 0.623, 8.09], [9.518, 5.831, 2.083], [2.06, 2.353, 8.917], [3.432, 7.23, 11.086], [6.618, 8.576, 2.83], [6.925, 9.345, 6.985], [7.007, 2.237, 1.829], [1.22, 9.077, 2.9], [4.101, 10.894, 0.872]], "Nb": [[1.228, 9.683, 10.113], [1.9, 6.242, 8.272], [10.67, 1.198, 0.584], [2.977, 10.212, 7.648], [3.442, 5.613, 2.905], [6.585, 5.311, 0.693]], "O": [[7.039, 1.517, 8.98], [8.219, 9.301, 4.828], [4.352, 3.287, 9.102], [10.938, 10.523, 1.251], [2.677, 6.222, 6.497], [2.484, 4.047, 10.971], [0.943, 1.872, 1.544], [2.292, 8.001, 4.873], [9.06, 9.629, 7.997], [10.727, 2.295, 4.82], [11.075, 2.811, 10.61], [8.028, 9.325, 10.842], [4.468, 5.292, 1.303], [10.607, 9.034, 10.057], [1.076, 4.647, 8.571], [6.382, 0.531, 0.385], [5.979, 3.551, 11.06], [5.645, 10.999, 5.987], [6.68, 7.631, 8.619], [0.838, 1.26, 7.036], [4.688, 1.467, 4.448], [4.497, 2.233, 1.765], [6.77, 4.724, 8.496], [9.41, 6.834, 9.285], [2.572, 7.064, 2.123], [0.395, 7.15, 7.214], [1.522, 7.436, 9.672], [1.844, 5.475, 4.132], [9.754, 3.037, 7.744], [2.087, 2.284, 4.482], [3.511, 0.722, 8.065], [3.746, 6.157, 8.862], [6.187, 9.954, 9.359], [0.214, 10.742, 4.522], [9.176, 0.579, 10.388], [8.877, 7.402, 6.726], [9.317, 1.621, 1.814], [8.517, 4.19, 5.324], [4.117, 8.737, 7.129], [4.432, 4.047, 3.992], [3.431, 1.564, 10.721], [10.953, 4.045, 2.657], [7.995, 6.738, 3.967], [3.029, 10.669, 3.043], [0.815, 0.386, 10.066], [1.142, 9.8, 8.025], [8.317, 4.651, 0.258], [3.167, 9.627, 9.564], [5.698, 6.461, 10.447], [10.382, 7.91, 1.604], [4.674, 6.54, 3.992], [4.982, 8.892, 4.701], [6.016, 2.864, 6.676], [8.196, 0.687, 6.28], [7.398, 7.055, 1.081], [0.003, 5.225, 0.398], [6.867, 4.665, 2.455], [10.847, 7.463, 4.388], [2.732, 10.803, 5.702], [5.254, 8.75, 0.55], [5.615, 10.677, 2.88], [2.351, 3.876, 2.452], [8.528, 9.865, 2.21], [7.312, 1.81, 4.064], [2.091, 9.299, 0.637], [0.135, 4.75, 5.565], [5.413, 6.475, 6.562]], "Ti": [[5.641, 6.171, 8.418], [1.093, 6.665, 5.422], [7.322, 0.059, 10.151], [6.031, 3.004, 8.531], [6.573, 1.381, 5.694], [6.564, 8.35, 10.419], [9.579, 9.289, 0.83], [9.095, 7.724, 5.011], [4.431, 10.719, 4.275], [0.897, 3.759, 4.019], [10.046, 8.061, 8.274], [3.684, 2.554, 3.429], [1.289, 0.794, 5.366], [9.96, 3.518, 5.996], [0.961, 3.8, 0.906], [4.101, 3.136, 0.046], [4.038, 7.596, 5.641]]}}, "structure_relaxed_by_dft": {"cubic_cell_side_angstrom": 11.134, "positions_angstrom": {"La": [[6.43, 4.922, 4.96], [9.209, 0.317, 3.969], [9.759, 4.57, 9.552], [9.971, 0.543, 8.075], [9.502, 5.835, 2.067], [2.03, 2.385, 8.9], [3.413, 7.21, 11.094], [6.634, 8.581, 2.83], [6.858, 9.277, 6.936], [6.979, 2.223, 1.837], [1.218, 9.043, 2.881], [4.102, 10.876, 0.847]], "Nb": [[1.21, 9.69, 10.114], [1.874, 6.273, 8.281], [10.647, 1.201, 0.564], [2.993, 10.244, 7.661], [3.433, 5.587, 2.921], [6.566, 5.298, 0.712]], "O": [[6.989, 1.504, 8.929], [8.22, 9.287, 4.808], [4.331, 3.349, 9.069], [10.964, 10.487, 1.155], [2.666, 6.239, 6.513], [2.481, 4.028, 10.971], [0.932, 1.874, 1.55], [2.282, 7.979, 4.852], [8.98, 9.594, 7.984], [10.696, 2.298, 4.787], [11.052, 2.83, 10.616], [8.002, 9.305, 10.815], [4.479, 5.304, 1.323], [10.576, 9.043, 9.987], [1.064, 4.672, 8.598], [6.39, 0.528, 0.36], [5.971, 3.534, 11.046], [5.665, 11.009, 5.984], [6.643, 7.602, 8.604], [0.896, 1.235, 6.994], [4.686, 1.468, 4.432], [4.471, 2.221, 1.738], [6.775, 4.702, 8.496], [9.351, 6.814, 9.296], [2.506, 7.003, 2.129], [0.369, 7.156, 7.205], [1.52, 7.496, 9.666], [1.878, 5.418, 4.195], [9.838, 2.975, 7.777], [2.078, 2.263, 4.446], [3.555, 0.773, 8.02], [3.719, 6.176, 8.867], [6.146, 9.925, 9.336], [0.219, 10.697, 4.499], [9.164, 0.586, 10.343], [8.826, 7.368, 6.709], [9.291, 1.598, 1.798], [8.508, 4.201, 5.429], [4.098, 8.743, 7.115], [4.425, 4.033, 3.981], [3.443, 1.551, 10.652], [10.93, 4.065, 2.664], [7.967, 6.729, 3.967], [3.041, 10.654, 3.037], [0.806, 0.429, 10.028], [1.14, 9.828, 8.027], [8.299, 4.608, 0.287], [3.164, 9.698, 9.567], [5.682, 6.436, 10.438], [10.383, 7.904, 1.567], [4.653, 6.549, 4.001], [5.022, 8.892, 4.712], [5.99, 2.899, 6.645], [8.248, 0.73, 6.272], [7.399, 7.028, 1.082], [0.004, 5.232, 0.398], [6.844, 4.641, 2.478], [10.825, 7.403, 4.356], [2.767, 10.773, 5.682], [5.234, 8.722, 0.567], [5.643, 10.686, 2.874], [2.338, 3.87, 2.458], [8.557, 9.864, 2.199], [7.305, 1.834, 4.08], [2.117, 9.279, 0.638], [0.143, 4.723, 5.595], [5.391, 6.463, 6.563]], "Ti": [[5.609, 6.13, 8.422], [1.082, 6.634, 5.418], [7.304, 0.05, 10.096], [6.001, 3.001, 8.495], [6.611, 1.395, 5.72], [6.528, 8.336, 10.388], [9.562, 9.28, 0.8], [9.082, 7.703, 4.997], [4.451, 10.705, 4.264], [0.885, 3.736, 4.026], [9.966, 8.022, 8.251], [3.681, 2.532, 3.411], [1.334, 0.749, 5.327], [9.963, 3.477, 6.022], [0.951, 3.8, 0.92], [4.1, 3.12, 0.017], [4.014, 7.589, 5.635]]}}, "run_times": ["melt and quench on the learned potential PET-MAD-S 1.6 (with VASP's single points, to correct its pressure), 6 runs (99 to 102 atoms): 5,845 to 15,187 s each on 4 vCPUs (AMD EPYC, Intel Xeon).", "r²SCAN+rVV10 relaxation in VASP, 6 runs (99 to 102 atoms): 538 to 2,567 s each on 16 vCPUs (AMD EPYC, Intel Xeon).", "r²SCAN response to a field in VASP, 4 runs (99 to 102 atoms): 1,994 to 4,393 s each on 16 vCPUs (AMD EPYC, Intel Xeon).", "r²SCAN+rVV10 force constants in VASP, 4 runs (99 to 102 atoms): 946 to 2,299 s each on 16 vCPUs (AMD EPYC, Intel Xeon).", "r²SCAN+rVV10 elastic constants in VASP, 6 runs (99 to 102 atoms): 1,348 to 2,733 s each on 16 vCPUs (AMD EPYC, Intel Xeon).", "HSE06 levels in VASP, 4 runs (99 to 102 atoms): 343 to 694 s each on 16 vCPUs (AMD EPYC, Intel Xeon).", "r²SCAN optical spectrum in VASP, 4 runs (99 to 102 atoms): 1,029 to 1,647 s each on 16 vCPUs (AMD EPYC, Intel Xeon).", "r²SCAN response to a field in VASP (again, by damped steps, as the Born charges had missed their sum rule) (102 atoms): 2,708 s on 16 vCPUs (Intel Xeon)."]}